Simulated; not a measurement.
{"series": "The Σ3 (552)/(112)[1-10] asymmetric tilt boundary in fcc crystals", "what_changes": "the crystal", "about": "These values are gathered from the members' own records, and the series may have further members that aren't given here. A pair of members is compared in the methods that have both. The methods disagree on it if two put it in opposite orders, each by more than any stated margin, and it's otherwise too close to tell if one is within that margin. Signs are counted likewise. A percentage is null where the mean size is within the margin. Agreement between methods doesn't show that they're right.", "quantities": [{"quantity": "the boundary's energy, in J/m²", "methods_and_checks": ["DFT at 0 K in the DFT code, on the lowest form that a search with potentials found, but for any that was set aside. r²SCAN relaxed it, and PBEsol and RPBE are single points, scaled to their own bulk volumes. The parted faces keep the boundary's repeat, with no larger reconstruction, and may keep part of the boundary. This sort missed its lab check, of clean boundaries in metals. The median of three of our higher-energy boundaries stood for a polycrystal. The energies were measured hot, and ours are at 0 K. Works of separation are unchecked."], "members": [{"member": "Al", "r²SCAN": 0.239, "PBEsol": 0.198, "RPBE": 0.177}, {"member": "Cu", "r²SCAN": 0.318, "PBEsol": 0.326, "RPBE": 0.257}, {"member": "Ir", "r²SCAN": 0.776, "PBEsol": 0.812, "RPBE": 0.696}, {"member": "Rh", "r²SCAN": 0.624, "PBEsol": 0.67, "RPBE": 0.549}], "agreement": {"margin": 0.02, "all methods": {"on_each_member's_sign": {"agree": 4, "disagree": 0}, "on_each_pair's_order": {"agree": 6, "disagree": 0}}, "PBEsol against r²SCAN": {"on_each_member's_sign": {"agree": 4, "disagree": 0}, "on_each_pair's_order": {"agree": 6, "disagree": 0}, "mean_difference": 0.0123, "mean_absolute_difference_as_percent_of_the_mean_size": 6.7, "mean_absolute_difference_in_changes_between_members_as_percent_of_their_mean_size": 15.1}, "RPBE against r²SCAN": {"on_each_member's_sign": {"agree": 4, "disagree": 0}, "on_each_pair's_order": {"agree": 6, "disagree": 0}, "mean_difference": -0.0695, "mean_absolute_difference_as_percent_of_the_mean_size": 14.2, "mean_absolute_difference_in_changes_between_members_as_percent_of_their_mean_size": 3.7}}}, {"quantity": "the work of separation, in J/m²", "methods_and_checks": ["DFT at 0 K in the DFT code, on the lowest form that a search with potentials found, but for any that was set aside. r²SCAN relaxed it, and PBEsol and RPBE are single points, scaled to their own bulk volumes. The parted faces keep the boundary's repeat, with no larger reconstruction, and may keep part of the boundary. This sort missed its lab check, of clean boundaries in metals. The median of three of our higher-energy boundaries stood for a polycrystal. The energies were measured hot, and ours are at 0 K. Works of separation are unchecked."], "members": [{"member": "Al", "r²SCAN": 1.92, "PBEsol": 2.04, "RPBE": 1.56}, {"member": "Cu", "r²SCAN": 3.28, "PBEsol": 3.45, "RPBE": 2.34}, {"member": "Ir", "r²SCAN": 5.17, "PBEsol": 5.52, "RPBE": 4.25}, {"member": "Rh", "r²SCAN": 4.57, "PBEsol": 4.98, "RPBE": 3.67}], "agreement": {"margin": 0.04, "all methods": {"on_each_member's_sign": {"agree": 4, "disagree": 0}, "on_each_pair's_order": {"agree": 6, "disagree": 0}}, "PBEsol against r²SCAN": {"on_each_member's_sign": {"agree": 4, "disagree": 0}, "on_each_pair's_order": {"agree": 6, "disagree": 0}, "mean_difference": 0.263, "mean_absolute_difference_as_percent_of_the_mean_size": 7.0, "mean_absolute_difference_in_changes_between_members_as_percent_of_their_mean_size": 9.5}, "RPBE against r²SCAN": {"on_each_member's_sign": {"agree": 4, "disagree": 0}, "on_each_pair's_order": {"agree": 6, "disagree": 0}, "mean_difference": -0.78, "mean_absolute_difference_as_percent_of_the_mean_size": 20.9, "mean_absolute_difference_in_changes_between_members_as_percent_of_their_mean_size": 15.9}}}, {"quantity": "the excess volume, in Å³/Å²", "methods_and_checks": ["DFT at 0 K in the DFT code, on the lowest form that a search with potentials found, but for any that was set aside. r²SCAN relaxed it, and PBEsol and RPBE are single points, scaled to their own bulk volumes. The parted faces keep the boundary's repeat, with no larger reconstruction, and may keep part of the boundary. This sort missed its lab check, of clean boundaries in metals. The median of three of our higher-energy boundaries stood for a polycrystal. The energies were measured hot, and ours are at 0 K. Works of separation are unchecked."], "members": [{"member": "Al", "r²SCAN": 0.19}, {"member": "Cu", "r²SCAN": 0.1}, {"member": "Ir", "r²SCAN": 0.16}, {"member": "Rh", "r²SCAN": 0.15}]}]}